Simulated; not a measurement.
{"formula": "Ge2SbSe3", "space_group": "P2_1/m", "property": "relaxed structure and formation energy", "method": {"name": "r²SCAN+rVV10", "program": "dft", "known_error": "On crystals of molecules or chains in our tests, it missed measured formation enthalpies by 0.07 eV per atom and volumes by 3% on average. Its competing phases and elements may have used any of our builds. Put on one zero, their energies agreed within 0.13 meV per atom in nine of ten, but about one magnetic run in fifty ended in another state."}, "notes": ["The values with spin–orbit coupling rest on a further run, with no atom moved. All the others leave it out.", "The hull is built from a list of measured and predicted phases of these elements, in the same method. Most of those were relaxed by a learned potential and then loosely by DFT, which in a few left the potential's cell as it was.", "The states at the Fermi level are averaged over about 0.1 eV.", "A label such as Ge1 counts that element's sites, in the structure's order.", "The formation energy is relative to diamond Ge, rhombohedral Sb and trigonal Se.", "Our list of phases has no other structure of this formula, so none was compared."], "structure": {"cell": {"a": 7.887, "b": 3.71, "c": 10.625, "beta": 90.06}, "sites": [["Ge", "2e", 0.0001, 0.25, 0.1406], ["Ge", "2e", 0.6417, 0.25, 0.4587], ["Sb", "2e", 0.7456, 0.25, 0.7156], ["Se", "2e", 0.1672, 0.25, 0.5924], ["Se", "2e", 0.1873, 0.25, 0.9474], ["Se", "2e", 0.4771, 0.25, 0.2287]], "relaxed_in": "r²SCAN+rVV10", "before_relaxation": {"source": "a calculated one from the Alexandria database", "space_group": "P2_1/m", "cell": {"a": 8.159, "b": 3.741, "c": 11.025, "beta": 90.85}, "sites": [["Ge", "2e", 0.0048, 0.25, 0.1361], ["Ge", "2e", 0.637, 0.25, 0.4541], ["Sb", "2e", 0.7596, 0.25, 0.7034], ["Se", "2e", 0.1774, 0.25, 0.5995], ["Se", "2e", 0.1837, 0.25, 0.9476], ["Se", "2e", 0.454, 0.25, 0.2352]]}}, "values": {"formation_energy_eV_per_atom": -0.149, "energy_above_hull_meV_per_atom": 93, "cohesive_energy_eV_per_atom": 3.32, "band_gap_eV": 0.0, "states_at_fermi_level_per_eV_per_atom": 0.22, "unenhanced_sommerfeld_coefficient_mJ_per_K2_per_mol_of_atoms": 0.51, "density_g_per_cm3": 5.38, "volume_Å3_per_atom": 25.91, "magnetic_order": "none", "formation_energy_with_spin_orbit_eV_per_atom": -0.147, "band_gap_with_spin_orbit_eV": 0.0, "states_at_fermi_level_with_spin_orbit_per_eV_per_atom": 0.22, "dimensions_of_bonding": 1, "is_polar": false, "nearest_neighbours_Å": {"Ge–Se": 2.45, "Sb–Se": 2.62}, "neighbours": {"Ge1": "3 Se (1 at 2.53 and 2 at 2.55 Å) and 2 Sb at 3.13 Å [GeSe₃, with angles of 92 and 93°]", "Ge2": "3 Se (2 at 2.45 and 1 at 2.77 Å, the nearest two 98° apart) and 1 Sb at 2.85 Å [GeSe₃, with angles of 95 and 98°]", "Sb": "2 Se at 2.62 Å and 3 Ge (1 at 2.85 and 2 at 3.13 Å)", "Se1": "2 Ge at 2.45 Å (98° apart)", "Se2": "3 Ge (1 at 2.53 and 2 at 2.55 Å)", "Se3": "2 Sb at 2.62 Å and 1 Ge at 2.77 Å"}, "shortest_distances_of_other_pairs_Å": {"Ge–Ge": 3.03, "Sb–Sb": 3.71}, "lowest_mixture_of_other_formulas": [{"formula": "GeSe", "space_group": "R-3m", "share_of_atoms": 0.667, "formation_energy_eV_per_atom": -0.242, "structure_is_from": "Alexandria"}, {"formula": "Sb2Se3", "space_group": "Pnma", "share_of_atoms": 0.278, "formation_energy_eV_per_atom": -0.289, "structure_is_from": "the Materials Project"}, {"formula": "Sb", "share_of_atoms": 0.056}], "energy_above_that_mixture_meV_per_atom": 93}, "notes_on_the_results": {"notes": ["DFT reaches this structure both by itself and after a learned potential has taken the relaxation's first steps. No distortion of lower symmetry was looked for, except any that an order of spins or orbitals brings, so the crystal may be unstable against one.", "Through its 3 Se, Ge1 shares edges with 2 Ge, and corners with 2 Ge (Ge–Se–Ge 93°). Through its 3 Se, Ge2 shares corners with 2 Ge (Ge–Se–Ge 98°). That count leaves out Sb.", "The strongest bonds, judged by their lengths, form chains, and the shortest contact between those is Ge–Sb at 3.13 Å.", "The GeSe in the mixture lies 29 meV per atom below a measured form, which is in space group Pnma (COD 1528768).", "No moments survive from a start with parallel spins.", "Its electrons could fill whole bands, but these overlap the next by at least 1.37 eV."]}, "run_times": {"relaxation_and_ground_state": ["The learned potential PET-MAD, first guess at the structure, which DFT may not use (12 atoms): 14 s on 4 vCPUs (AMD EPYC).", "r²SCAN+rVV10 single point, 2 runs (12 atoms, spin-polarised): 17 s (30 k-points) and 20 s (24 k-points) on 4 vCPUs (AMD EPYC).", "r²SCAN+rVV10 single point, 2 runs (12 atoms, 120 k-points, light settings): 7 s and 10 s (spin-polarised) on 16 vCPUs (AMD EPYC).", "r²SCAN+rVV10 relaxation, 4 runs (12 atoms): from 9 s (48 k-points, 5 steps) to 32 s (120 k-points, 12 steps) on 16 vCPUs (AMD EPYC), summing to 86 s.", "r²SCAN+rVV10 single point with band energies (12 atoms, 144 k-points, bands at 216 k-points): 19 s on 16 vCPUs (AMD EPYC).", "r²SCAN+rVV10 single point with density of states (12 atoms, 72 k-points, 576-point k-mesh for the density of states): 14 s on 16 vCPUs (AMD EPYC).", "r²SCAN+rVV10+SOC single point with density of states (12 atoms, 72 k-points, 576-point k-mesh for the density of states): 59 s on 16 vCPUs (AMD EPYC).", "Together these used 55 vCPU-minutes."]}}